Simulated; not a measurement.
{"material": "amorphous Si₀.₉P₀.₁O₂.₀₅ on SiGe", "family": "amorphous insulators on silicon, germanium and other cubic channels", "design": {"channel": "SiGe", "host": "Si", "guest": "P", "share": 0.1, "nitrogen": 0}, "what": "one periodic stack of amorphous Si₀.₉P₀.₁O₂.₀₅ and SiGe(001), with two interfaces", "formula": "Ge44O104P4Si83", "method": "A stack is periodic, with two abrupt interfaces on SiGe(001), and has no native oxide, interlayer, hydrogen or fixed charge. The insulator has just enough extra anions to take the electrons of the faces' cut bonds. The channel is an unstrained, ordered cell of eight atoms, and not a random alloy. The insulator was melted and quenched between the faces by the learned potential PET-MAD, with every mass set to 25 u, under restraints that keep the channel whole, its back bonds free of anions, the anions apart and the film unpolarised. Then r²SCAN relaxed it for up to about eight steps at one k-point, with the channel's inner planes held, and lined up the two sides by the potentials at their atoms. The insulator's edges are medians over 6 cells of the glass alone, which PET-MAD quenched and r²SCAN relaxed. They are from PBE0 with 1/ε∞ of exact exchange, in one snapshot of PET-MAD's zero-point and 300 K vibrations. The channel's edges are HSE06's at r²SCAN's lattice, with the valence edge raised as spin–orbit coupling raises r²SCAN's. The code is our DFT code, but for the channel's lattice and spin–orbit shift and the glass's ε∞, which are VASP's.", "check_against_measurements": {"summary": "This method failed its check, against internal photoemission from one group on 12 channels and photoemission from seven groups on silicon. Between channels, a change in the insulator's conduction edge over the channel's valence edge was 0.68 eV off (root mean square), where 0.5 was allowed and predicting no change gives 0.70. A change of insulator was 0.69 eV off for electrons, against 0.64, and 0.87 for holes, against 0.92. Without silica, both were about twice as far off as predicting no change. Against internal photoemission, the conduction edges of insulators other than silica lay 0.5 eV too low on silicon, on average, and 0.5 eV too high on germanium. Barriers for holes were 0.7 eV too high on average, and Al₂O₃'s and HfO₂'s on silicon 0.9 to 2.3 eV too high. Nine of the alloy channels weren't compared, SiGe among them. The channel's gap, which the barrier for electrons subtracts, is unchecked, as are the density, the permittivity and the bonds.", "properties": {}}, "caveats": ["The potential feels no long-range field, and it sets where the ions near the interface end up, and so the interface's dipole. Melting eight pairs again in r²SCAN moved their mean barriers by up to 0.7 eV, and the standard errors leave that out.", "A stack has a gap if r²SCAN gives it over 0.3 eV at its one k-point. The others are averaged in, and the mean is unsound if they are the majority.", "By our own rule, a cell is partly crystallised if its cations' strongest Bragg peak is over half a perfect crystal's. Glassy ones have 0.15 to 0.4 of it, and some lie between.", "The hybrid's gaps of these glasses can miss those of real films by about 2 eV either way. Silica's is 9.9 eV against a measured 8.9 (Afanas'ev and Stesmans, 2000)."], "this_stack": {"electron_barrier_ev": 4.211, "hole_barrier_ev": 4.628, "r2scan_gap_at_one_k_point_ev": 0.601}, "mean_of_all_stacks": {"electron_barrier_ev": 3.314, "hole_barrier_ev": 5.525, "percent_with_a_gap": 70.0}, "partly_crystallised": false, "strongest_bragg_peak_of_the_cations": 0.204, "mean_atom_of_the_channel_faces": {"bonds_to_insulator_anions": 1.938, "bonds_to_insulator_cations": 0.0, "bonds_along_the_face": 0.125, "share_with_under_four_bonds": 0.0}, "largest_force_left_ev_angstrom": 0.107, "quench_ps": 13.8, "structure_from_learned_potential": {"lattice_angstrom": [[11.106, 0.0, 0.0], [0.0, 11.106, 0.0], [0.0, 0.0, 32.612]], "sites_fractional": [["Si", 0.0507, 0.0721, 0.4258], ["Ge", 0.2096, 0.2211, 0.4144], ["Si", 0.0483, 0.5451, 0.4268], ["Ge", 0.2609, 0.7593, 0.4304], ["Si", 0.5276, 0.0288, 0.4123], ["Ge", 0.7263, 0.2427, 0.4221], ["Si", 0.5783, 0.5145, 0.4463], ["Ge", 0.7119, 0.7644, 0.4324], ["Si", 0.1256, 0.3932, 0.3806], ["Ge", 0.3777, 0.1365, 0.3771], ["Si", 0.1273, 0.8933, 0.389], ["Ge", 0.4005, 0.6283, 0.3876], ["Si", 0.614, 0.3946, 0.3846], ["Ge", 0.886, 0.1383, 0.3839], ["Si", 0.6329, 0.8858, 0.3761], ["Ge", 0.8789, 0.6411, 0.3919], ["Si", 0.0069, 0.2608, 0.3399], ["Ge", 0.2491, 0.0006, 0.34], ["Si", 0.0043, 0.7597, 0.3449], ["Ge", 0.2601, 0.5128, 0.3411], ["Si", 0.5078, 0.2622, 0.3394], ["Ge", 0.763, 0.0105, 0.339], ["Si", 0.507, 0.7537, 0.3398], ["Ge", 0.7543, 0.5096, 0.344], ["Si", 0.1223, 0.125, 0.298], ["Ge", 0.3778, 0.375, 0.298], ["Si", 0.1223, 0.625, 0.298], ["Ge", 0.3778, 0.875, 0.298], ["Si", 0.6223, 0.125, 0.298], ["Ge", 0.8778, 0.375, 0.298], ["Si", 0.6223, 0.625, 0.298], ["Ge", 0.8778, 0.875, 0.298], ["Si", 0.0027, 0.0, 0.2554], ["Ge", 0.2472, 0.25, 0.2554], ["Si", 0.0027, 0.5, 0.2554], ["Ge", 0.2472, 0.75, 0.2554], ["Si", 0.5027, 0.0, 0.2554], ["Ge", 0.7472, 0.25, 0.2554], ["Si", 0.5027, 0.5, 0.2554], ["Ge", 0.7472, 0.75, 0.2554], ["Si", 0.1223, 0.375, 0.2128], ["Ge", 0.3778, 0.125, 0.2128], ["Si", 0.1223, 0.875, 0.2128], ["Ge", 0.3778, 0.625, 0.2128], ["Si", 0.6223, 0.375, 0.2128], ["Ge", 0.8778, 0.125, 0.2128], ["Si", 0.6223, 0.875, 0.2128], ["Ge", 0.8778, 0.625, 0.2128], ["Si", 0.0027, 0.25, 0.1703], ["Ge", 0.2472, 0.0, 0.1703], ["Si", 0.0027, 0.75, 0.1703], ["Ge", 0.2472, 0.5, 0.1703], ["Si", 0.5027, 0.25, 0.1703], ["Ge", 0.7472, 0.0, 0.1703], ["Si", 0.5027, 0.75, 0.1703], ["Ge", 0.7472, 0.5, 0.1703], ["Si", 0.1223, 0.125, 0.1277], ["Ge", 0.3778, 0.375, 0.1277], ["Si", 0.1223, 0.625, 0.1277], ["Ge", 0.3778, 0.875, 0.1277], ["Si", 0.6223, 0.125, 0.1277], ["Ge", 0.8778, 0.375, 0.1277], ["Si", 0.6223, 0.625, 0.1277], ["Ge", 0.8778, 0.875, 0.1277], ["Si", 0.0079, 0.9918, 0.0852], ["Ge", 0.2402, 0.2519, 0.086], ["Si", 0.0052, 0.4984, 0.0833], ["Ge", 0.2497, 0.7431, 0.0816], ["Si", 0.5056, 0.9942, 0.0836], ["Ge", 0.7554, 0.243, 0.0851], ["Si", 0.4999, 0.501, 0.0847], ["Ge", 0.7468, 0.752, 0.0836], ["Si", 0.1188, 0.3685, 0.0372], ["Ge", 0.3612, 0.1103, 0.0473], ["Si", 0.1144, 0.8606, 0.0397], ["Ge", 0.3828, 0.6225, 0.0357], ["Si", 0.619, 0.3636, 0.0469], ["Ge", 0.8853, 0.1128, 0.0425], ["Si", 0.6226, 0.872, 0.037], ["Ge", 0.8799, 0.6277, 0.0416], ["Si", 0.0331, 0.2039, 0.0008], ["Ge", 0.2318, 0.9925, 0.9972], ["Si", 0.9763, 0.7625, 0.9933], ["Ge", 0.2821, 0.4553, 0.996], ["Si", 0.4809, 0.2436, 0.0109], ["Ge", 0.7761, 0.9808, 0.9948], ["Si", 0.5281, 0.7275, 0.9921], ["Ge", 0.7202, 0.5153, 0.0076], ["O", 0.8712, 0.8741, 0.6252], ["O", 0.8263, 0.4682, 0.7248], ["O", 0.719, 0.0323, 0.5351], ["O", 0.3239, 0.21, 0.9253], ["O", 0.4577, 0.4655, 0.47], ["O", 0.7541, 0.7612, 0.8164], ["O", 0.768, 0.3824, 0.7963], ["O", 0.9505, 0.4496, 0.9178], ["O", 0.3772, 0.3642, 0.8717], ["O", 0.9428, 0.1026, 0.5481], ["O", 0.9582, 0.2693, 0.9618], ["Si", 0.8095, 0.7722, 0.5949], ["Si", 0.7915, 0.1476, 0.6578], ["O", 0.0227, 0.6351, 0.7019], ["O", 0.7951, 0.1376, 0.6089], ["Si", 0.4268, 0.8605, 0.6662], ["O", 0.5609, 0.2523, 0.829], ["Si", 0.4192, 0.293, 0.8302], ["O", 0.1518, 0.0256, 0.8417], ["O", 0.0035, 0.476, 0.4663], ["O", 0.7616, 0.0496, 0.9457], ["O", 0.1051, 0.5901, 0.884], ["O", 0.7797, 0.272, 0.4708], ["Si", 0.3902, 0.7282, 0.8353], ["O", 0.2061, 0.5114, 0.6755], ["Si", 0.2779, 0.3419, 0.9073], ["O", 0.1234, 0.1057, 0.9805], ["Si", 0.2431, 0.7402, 0.6182], ["Si", 0.4126, 0.5271, 0.5954], ["O", 0.4533, 0.0068, 0.9116], ["O", 0.7597, 0.8526, 0.6939], ["O", 0.7005, 0.4766, 0.4674], ["Si", 0.0423, 0.9535, 0.8631], ["Si", 0.7366, 0.3694, 0.5084], ["O", 0.9479, 0.8922, 0.8306], ["O", 0.387, 0.2851, 0.5241], ["O", 0.6198, 0.1227, 0.4331], ["O", 0.6138, 0.382, 0.7327], ["O", 0.6248, 0.6211, 0.9804], ["O", 0.1616, 0.8027, 0.7417], ["Si", 0.8009, 0.4308, 0.8417], ["Si", 0.565, 0.4427, 0.6911], ["O", 0.551, 0.9758, 0.7954], ["O", 0.1512, 0.7481, 0.5793], ["O", 0.1799, 0.15, 0.5349], ["O", 0.1729, 0.755, 0.6612], ["O", 0.4661, 0.9973, 0.6612], ["O", 0.3617, 0.0531, 0.5006], ["O", 0.954, 0.0353, 0.8926], ["O", 0.7262, 0.8458, 0.4797], ["O", 0.8374, 0.2631, 0.6826], ["Si", 0.613, 0.6568, 0.6449], ["O", 0.8425, 0.465, 0.5244], ["O", 0.3678, 0.8027, 0.8787], ["O", 0.4775, 0.7913, 0.9505], ["Si", 0.7178, 0.4561, 0.7574], ["Si", 0.1303, 0.3217, 0.7645], ["O", 0.0426, 0.582, 0.6205], ["O", 0.7112, 0.8177, 0.5621], ["O", 0.2958, 0.5593, 0.7505], ["Si", 0.2265, 0.094, 0.8052], ["O", 0.0249, 0.3106, 0.5187], ["O", 0.1462, 0.646, 0.4399], ["P", 0.4941, 0.2916, 0.6267], ["O", 0.7702, 0.2654, 0.5441], ["Si", 0.2972, 0.1826, 0.5073], ["Si", 0.4572, 0.1446, 0.9282], ["O", 0.0614, 0.545, 0.5411], ["O", 0.6286, 0.5704, 0.6842], ["O", 0.3987, 0.3886, 0.6139], ["Si", 0.2897, 0.4649, 0.712], ["Si", 0.044, 0.6465, 0.5763], ["O", 0.879, 0.8638, 0.9799], ["O", 0.9934, 0.4171, 0.6702], ["O", 0.3403, 0.1707, 0.8235], ["O", 0.4669, 0.9326, 0.4429], ["O", 0.7684, 0.8883, 0.8852], ["Si", 0.0468, 0.4564, 0.8794], ["Si", 0.0884, 0.7652, 0.7011], ["Si", 0.6627, 0.6479, 0.8176], ["Si", 0.5188, 0.1119, 0.6831], ["O", 0.2743, 0.9136, 0.9507], ["O", 0.0316, 0.7064, 0.9511], ["P", 0.6012, 0.0613, 0.7663], ["O", 0.3703, 0.8503, 0.7125], ["O", 0.5571, 0.2228, 0.9051], ["Si", 0.982, 0.4488, 0.5148], ["Si", 0.2906, 0.8633, 0.7545], ["O", 0.7483, 0.3354, 0.8743], ["Si", 0.8064, 0.0231, 0.8991], ["O", 0.5389, 0.7719, 0.6603], ["O", 0.5838, 0.6606, 0.4377], ["O", 0.4223, 0.4568, 0.6937], ["O", 0.9073, 0.7057, 0.8787], ["Si", 0.4112, 0.9211, 0.4889], ["O", 0.1451, 0.3487, 0.8842], ["Si", 0.0662, 0.5395, 0.6667], ["Si", 0.2927, 0.501, 0.7963], ["O", 0.5997, 0.3873, 0.5275], ["Si", 0.8417, 0.8102, 0.8515], ["O", 0.3983, 0.3973, 0.7961], ["O", 0.4049, 0.5118, 0.5465], ["O", 0.3067, 0.8191, 0.4801], ["O", 0.9987, 0.3247, 0.7442], ["Si", 0.0414, 0.1663, 0.5195], ["O", 0.5375, 0.5867, 0.6094], ["O", 0.9899, 0.8682, 0.6916], ["O", 0.0061, 0.4706, 0.992], ["O", 0.6614, 0.5832, 0.773], ["O", 0.4095, 0.3579, 0.9929], ["O", 0.7241, 0.553, 0.8494], ["O", 0.9176, 0.714, 0.5687], ["O", 0.1369, 0.1914, 0.7854], ["O", 0.5058, 0.1028, 0.7335], ["Si", 0.3902, 0.8769, 0.9219], ["P", 0.8648, 0.9026, 0.6732], ["Si", 0.9126, 0.3643, 0.7066], ["O", 0.7331, 0.1088, 0.8673], ["O", 0.03, 0.0953, 0.4746], ["O", 0.8798, 0.0415, 0.6746], ["O", 0.2515, 0.2469, 0.4655], ["O", 0.7915, 0.4242, 0.9672], ["O", 0.6567, 0.1246, 0.673], ["O", 0.2331, 0.339, 0.729], ["O", 0.5966, 0.366, 0.6491], ["O", 0.1633, 0.4283, 0.7985], ["Si", 0.6707, 0.899, 0.5232], ["O", 0.3062, 0.6106, 0.6117], ["Si", 0.6519, 0.2284, 0.8681], ["O", 0.5342, 0.2098, 0.5947], ["O", 0.523, 0.889, 0.519], ["Si", 0.0379, 0.7113, 0.901], ["O", 0.3448, 0.8415, 0.6248], ["O", 0.5311, 0.6909, 0.8323], ["Si", 0.4619, 0.4085, 0.5171], ["O", 0.2668, 0.0015, 0.7692], ["O", 0.0999, 0.8385, 0.888], ["O", 0.7434, 0.68, 0.6252], ["O", 0.3498, 0.8011, 0.7946], ["P", 0.9282, 0.4068, 0.9614], ["O", 0.438, 0.2246, 0.6658], ["O", 0.7212, 0.1119, 0.7616], ["O", 0.3124, 0.6023, 0.8313], ["O", 0.2621, 0.4474, 0.9415], ["O", 0.5116, 0.1463, 0.9747], ["Si", 0.8012, 0.1348, 0.559], ["O", 0.9477, 0.4424, 0.8432]]}, "structure_after_r2scan": {"lattice_angstrom": [[11.106, 0.0, 0.0], [0.0, 11.106, 0.0], [0.0, 0.0, 32.612]], "sites_fractional": [["Si", 0.048, 0.0685, 0.4266], ["Ge", 0.2054, 0.2184, 0.4159], ["Si", 0.0389, 0.5411, 0.4283], ["Ge", 0.2508, 0.7531, 0.4321], ["Si", 0.5231, 0.0246, 0.4136], ["Ge", 0.7225, 0.2363, 0.4245], ["Si", 0.5758, 0.5048, 0.4477], ["Ge", 0.7051, 0.757, 0.4331], ["Si", 0.1206, 0.3905, 0.3828], ["Ge", 0.3743, 0.135, 0.3794], ["Si", 0.1243, 0.8905, 0.3884], ["Ge", 0.3862, 0.6357, 0.3851], ["Si", 0.6132, 0.3889, 0.3847], ["Ge", 0.8825, 0.135, 0.3844], ["Si", 0.6302, 0.8832, 0.3775], ["Ge", 0.8746, 0.6398, 0.3929], ["Si", 0.004, 0.259, 0.3404], ["Ge", 0.2487, 0.9999, 0.3402], ["Si", 0.0011, 0.7565, 0.3451], ["Ge", 0.2557, 0.5054, 0.3417], ["Si", 0.504, 0.258, 0.3402], ["Ge", 0.7599, 0.0074, 0.3394], ["Si", 0.5069, 0.7533, 0.3397], ["Ge", 0.7525, 0.5073, 0.3445], ["Si", 0.1223, 0.125, 0.298], ["Ge", 0.3778, 0.375, 0.298], ["Si", 0.1223, 0.625, 0.298], ["Ge", 0.3778, 0.875, 0.298], ["Si", 0.6223, 0.125, 0.298], ["Ge", 0.8778, 0.375, 0.298], ["Si", 0.6223, 0.625, 0.298], ["Ge", 0.8778, 0.875, 0.298], ["Si", 0.0027, 0.0, 0.2554], ["Ge", 0.2472, 0.25, 0.2554], ["Si", 0.0027, 0.5, 0.2554], ["Ge", 0.2472, 0.75, 0.2554], ["Si", 0.5027, 0.0, 0.2554], ["Ge", 0.7472, 0.25, 0.2554], ["Si", 0.5027, 0.5, 0.2554], ["Ge", 0.7472, 0.75, 0.2554], ["Si", 0.1223, 0.375, 0.2128], ["Ge", 0.3778, 0.125, 0.2128], ["Si", 0.1223, 0.875, 0.2128], ["Ge", 0.3778, 0.625, 0.2128], ["Si", 0.6223, 0.375, 0.2128], ["Ge", 0.8778, 0.125, 0.2128], ["Si", 0.6223, 0.875, 0.2128], ["Ge", 0.8778, 0.625, 0.2128], ["Si", 0.0027, 0.25, 0.1703], ["Ge", 0.2472, 0.0, 0.1703], ["Si", 0.0027, 0.75, 0.1703], ["Ge", 0.2472, 0.5, 0.1703], ["Si", 0.5027, 0.25, 0.1703], ["Ge", 0.7472, 0.0, 0.1703], ["Si", 0.5027, 0.75, 0.1703], ["Ge", 0.7472, 0.5, 0.1703], ["Si", 0.1223, 0.125, 0.1277], ["Ge", 0.3778, 0.375, 0.1277], ["Si", 0.1223, 0.625, 0.1277], ["Ge", 0.3778, 0.875, 0.1277], ["Si", 0.6223, 0.125, 0.1277], ["Ge", 0.8778, 0.375, 0.1277], ["Si", 0.6223, 0.625, 0.1277], ["Ge", 0.8778, 0.875, 0.1277], ["Si", 0.0055, 0.9928, 0.0854], ["Ge", 0.2401, 0.2513, 0.0863], ["Si", 0.0046, 0.4976, 0.0838], ["Ge", 0.2498, 0.7427, 0.0824], ["Si", 0.5044, 0.9939, 0.0842], ["Ge", 0.7545, 0.2441, 0.0857], ["Si", 0.4984, 0.5, 0.0849], ["Ge", 0.7467, 0.7521, 0.0841], ["Si", 0.1166, 0.3663, 0.0383], ["Ge", 0.3597, 0.1077, 0.0479], ["Si", 0.1123, 0.8579, 0.0409], ["Ge", 0.3788, 0.6204, 0.0358], ["Si", 0.6159, 0.3606, 0.0474], ["Ge", 0.8809, 0.1138, 0.0426], ["Si", 0.6202, 0.8707, 0.0376], ["Ge", 0.8777, 0.6245, 0.042], ["Si", 0.0313, 0.2029, 0.002], ["Ge", 0.2279, 0.9893, 0.999], ["Si", 0.973, 0.7606, 0.9951], ["Ge", 0.2771, 0.4521, 0.9972], ["Si", 0.4766, 0.242, 0.0115], ["Ge", 0.7731, 0.9775, 0.9964], ["Si", 0.5259, 0.7247, 0.9938], ["Ge", 0.7171, 0.5119, 0.0092], ["O", 0.8577, 0.8554, 0.6276], ["O", 0.8122, 0.4541, 0.7248], ["O", 0.7144, 0.0214, 0.5365], ["O", 0.3151, 0.205, 0.9275], ["O", 0.4541, 0.4561, 0.4711], ["O", 0.7447, 0.754, 0.8181], ["O", 0.7577, 0.3751, 0.7975], ["O", 0.9418, 0.4483, 0.9192], ["O", 0.3662, 0.3559, 0.8725], ["O", 0.9367, 0.0961, 0.5494], ["O", 0.9572, 0.2664, 0.9625], ["Si", 0.7945, 0.7572, 0.5961], ["Si", 0.7809, 0.1309, 0.6595], ["O", 0.0132, 0.6163, 0.7057], ["O", 0.7881, 0.1208, 0.6106], ["Si", 0.4117, 0.8481, 0.6684], ["O", 0.5499, 0.2462, 0.8296], ["Si", 0.4077, 0.2853, 0.831], ["O", 0.1439, 0.0177, 0.8439], ["O", 0.9913, 0.475, 0.4684], ["O", 0.7547, 0.0447, 0.947], ["O", 0.0956, 0.585, 0.8849], ["O", 0.7713, 0.2657, 0.4738], ["Si", 0.3803, 0.7203, 0.8368], ["O", 0.1938, 0.4964, 0.6763], ["Si", 0.2685, 0.3358, 0.9088], ["O", 0.1211, 0.1036, 0.9824], ["Si", 0.2278, 0.7285, 0.6207], ["Si", 0.3971, 0.5144, 0.5966], ["O", 0.4453, 0.001, 0.9132], ["O", 0.7416, 0.8321, 0.6955], ["O", 0.6954, 0.4719, 0.4714], ["Si", 0.0331, 0.9468, 0.8647], ["Si", 0.7291, 0.362, 0.5118], ["O", 0.9389, 0.8846, 0.8324], ["O", 0.3846, 0.2731, 0.5248], ["O", 0.6146, 0.1184, 0.4352], ["O", 0.5998, 0.372, 0.7351], ["O", 0.6241, 0.6198, 0.9823], ["O", 0.1466, 0.7905, 0.7445], ["Si", 0.7902, 0.4242, 0.8428], ["Si", 0.5509, 0.4303, 0.6931], ["O", 0.5348, 0.9777, 0.7999], ["O", 0.134, 0.7386, 0.5826], ["O", 0.1735, 0.1429, 0.5366], ["O", 0.1592, 0.7388, 0.6642], ["O", 0.4557, 0.9834, 0.6643], ["O", 0.3502, 0.0448, 0.4996], ["O", 0.9448, 0.0294, 0.8939], ["O", 0.7178, 0.8345, 0.4815], ["O", 0.8299, 0.2436, 0.6853], ["Si", 0.5971, 0.643, 0.6463], ["O", 0.8363, 0.4542, 0.5286], ["O", 0.3609, 0.7936, 0.8807], ["O", 0.4747, 0.7864, 0.9519], ["Si", 0.7062, 0.4465, 0.7583], ["Si", 0.1167, 0.3134, 0.7672], ["O", 0.0253, 0.5714, 0.6232], ["O", 0.6982, 0.808, 0.5639], ["O", 0.2804, 0.55, 0.7516], ["Si", 0.215, 0.0857, 0.8067], ["O", 0.0182, 0.3023, 0.5184], ["O", 0.1395, 0.64, 0.4422], ["P", 0.4795, 0.2793, 0.6286], ["O", 0.7597, 0.2557, 0.5473], ["Si", 0.2897, 0.175, 0.5082], ["Si", 0.4485, 0.1391, 0.9294], ["O", 0.055, 0.5333, 0.5439], ["O", 0.6141, 0.5579, 0.686], ["O", 0.3839, 0.3764, 0.6159], ["Si", 0.2756, 0.453, 0.7136], ["Si", 0.0299, 0.6342, 0.5787], ["O", 0.877, 0.8621, 0.9813], ["O", 0.9823, 0.4011, 0.6719], ["O", 0.3299, 0.1624, 0.8243], ["O", 0.4645, 0.9261, 0.444], ["O", 0.7584, 0.883, 0.8865], ["Si", 0.0372, 0.4511, 0.8805], ["Si", 0.0741, 0.7489, 0.704], ["Si", 0.6532, 0.6408, 0.8183], ["Si", 0.507, 0.1006, 0.6847], ["O", 0.2706, 0.9062, 0.9532], ["O", 0.0254, 0.7004, 0.953], ["P", 0.588, 0.0574, 0.7694], ["O", 0.3556, 0.8384, 0.7148], ["O", 0.5464, 0.2172, 0.9054], ["Si", 0.9744, 0.4404, 0.5164], ["Si", 0.2754, 0.8532, 0.7565], ["O", 0.7366, 0.3295, 0.8754], ["Si", 0.7972, 0.0176, 0.9002], ["O", 0.5207, 0.7562, 0.662], ["O", 0.5791, 0.6499, 0.4374], ["O", 0.4085, 0.4434, 0.696], ["O", 0.8969, 0.7005, 0.8812], ["Si", 0.4052, 0.9143, 0.4892], ["O", 0.1347, 0.343, 0.8863], ["Si", 0.0534, 0.5248, 0.6686], ["Si", 0.2803, 0.4935, 0.7977], ["O", 0.5922, 0.3828, 0.5308], ["Si", 0.832, 0.8038, 0.8532], ["O", 0.386, 0.39, 0.7971], ["O", 0.3914, 0.4993, 0.5476], ["O", 0.3022, 0.81, 0.481], ["O", 0.9849, 0.3176, 0.7473], ["Si", 0.0354, 0.1583, 0.5204], ["O", 0.5222, 0.5712, 0.6113], ["O", 0.9714, 0.8472, 0.6946], ["O", 0.9995, 0.468, 0.9932], ["O", 0.6534, 0.5753, 0.7739], ["O", 0.4048, 0.356, 0.9938], ["O", 0.7133, 0.5462, 0.8505], ["O", 0.9025, 0.6986, 0.5701], ["O", 0.1235, 0.1834, 0.7882], ["O", 0.495, 0.0944, 0.7354], ["Si", 0.3848, 0.87, 0.9236], ["P", 0.8476, 0.8825, 0.6753], ["Si", 0.9007, 0.3495, 0.7082], ["O", 0.7238, 0.103, 0.8684], ["O", 0.025, 0.0862, 0.4755], ["O", 0.8622, 0.0211, 0.6776], ["O", 0.2414, 0.2436, 0.4677], ["O", 0.7866, 0.4162, 0.9695], ["O", 0.6446, 0.114, 0.6743], ["O", 0.2191, 0.3286, 0.7316], ["O", 0.582, 0.3526, 0.6514], ["O", 0.1513, 0.4201, 0.8011], ["Si", 0.6621, 0.8897, 0.5245], ["O", 0.2914, 0.5993, 0.613], ["Si", 0.6415, 0.2217, 0.8686], ["O", 0.5208, 0.1978, 0.5968], ["O", 0.5143, 0.8841, 0.5206], ["Si", 0.0286, 0.7053, 0.9028], ["O", 0.3271, 0.8319, 0.6277], ["O", 0.5211, 0.6833, 0.8327], ["Si", 0.455, 0.3993, 0.5182], ["O", 0.2515, 0.9923, 0.7706], ["O", 0.0907, 0.8326, 0.89], ["O", 0.7267, 0.6655, 0.6261], ["O", 0.3362, 0.7943, 0.7969], ["P", 0.923, 0.4028, 0.9626], ["O", 0.4231, 0.2112, 0.6675], ["O", 0.7087, 0.1058, 0.7648], ["O", 0.3026, 0.5942, 0.8328], ["O", 0.2552, 0.4423, 0.9427], ["O", 0.5058, 0.1439, 0.9754], ["Si", 0.7944, 0.1245, 0.5606], ["O", 0.9368, 0.4356, 0.8448]]}, "definitions": "The barrier for holes is the channel's valence edge less the insulator's, and that for electrons is the insulator's conduction edge less the channel's. By our own rule, the glass's valence edge passes over one filled level for every 20 anions, which in oxides usually puts it 0.2 to 0.7 eV under the highest, and with nitrogen can put it further. Its conduction edge passes over up to as many empty levels that are spread over fewer than ten atoms.", "run_times": ["r²SCAN and HSE06 on the channel's crystal in our DFT code (8 atoms): 40 s on 16 vCPUs (AMD EPYC).", "melt, quench and vibrations of the glass with PET-MAD, 6 runs (116 atoms): 1,612 to 3,331 s each on 4 vCPUs (AMD EPYC, Intel Xeon).", "r²SCAN relaxation of the glass in our DFT code, 6 runs (116 atoms): 200 to 483 s each on 16 vCPUs (AMD EPYC).", "levels of the glass in our DFT code, once with HSE06 and twice with dielectric-dependent PBE0, 6 runs (116 atoms): 255 to 432 s each on 16 vCPUs (AMD EPYC, Intel Xeon).", "melt and quench of the insulator on the channel with PET-MAD, 10 runs (235 atoms): 548 to 1,194 s each on 16 vCPUs (AMD EPYC, Intel Xeon).", "r²SCAN relaxation of the stack in our DFT code, 10 runs (235 atoms): 159 to 817 s each on 16 vCPUs (AMD EPYC, Intel Xeon)."]}